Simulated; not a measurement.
{"formula": "Sr(BF4)2", "space_group": "P-3m1", "property": "Seebeck coefficient against doping and temperature", "of": {"carriers": "electrons"}, "method": {"name": "Boltzmann equation at a constant relaxation time, on HSE06's bands with spin–orbit coupling, as our own script fitted them to its levels and r²SCAN's", "program": "The DFT code and BoltzTraP2 26.3.1", "known_error": "In our only tests with gaps over 1 eV in r²SCAN, on three oxides and TiCoSb, whose gaps reach 2.2 eV, it fell short of all 14 measured coefficients, typically by a third."}, "notes": ["BoltzTraP2 interpolated the bands from 66 k-points that symmetry leaves distinct, and misses further points near the edges by about 1 meV.", "Each mass is that of one parabolic band with as many electrons and the same conductivity or Seebeck coefficient.", "The values without an axis are for grains of all orientations side by side.", "While one sign of carrier conducts, the coefficient depends on how the relaxation time changes with energy, and not on its length. The second set of values has scattering in proportion to the density of states, which in doped crystals missed measurements by more, nearly always falling short, and sometimes had the wrong sign.", "The highest power factor is sought among the dopings of 10¹⁷ to 10²¹ per cm³ that give the coefficient the carriers' own sign, and leave the Fermi level within 0.5 eV of the gap.", "Doping only moves the Fermi level in the static crystal's bands, which is crude at 10²¹ per cm³. Phonon drag and polarons are left out, and whether the crystal can be so doped or so heated isn't calculated.", "The remaining notes are on the crystal's structure and ground state.", "The gap of a halide in r²SCAN+rVV10 is typically 25 to 35% too narrow, by our tests."], "caution": "The crystal's structure or ground state is in some doubt; see the notes after the results.", "values": {"net_doping_per_cm3": [1e+18, 1e+19, 1e+20, 1e+21], "seebeck_coefficient_microvolt_per_K": {"300 K": [-446, -253, -92, -22], "600 K": [-537, -340, -158, -45], "900 K": [-591, -394, -204, -68]}, "seebeck_coefficient_with_scattering_by_density_of_states_microvolt_per_K": {"300 K": [-396, -206, -62, -4], "600 K": [-486, -291, -115, -9], "900 K": [-538, -340, -154, -18]}, "seebeck_coefficient_by_axis_microvolt_per_K": {"a": {"300 K": [-445, -251, -90, -18], "600 K": [-534, -337, -154, -34], "900 K": [-585, -388, -198, -49]}, "c": {"300 K": [-448, -255, -95, -27], "600 K": [-542, -345, -163, -57], "900 K": [-600, -402, -214, -88]}}, "conductivity_over_relaxation_time_1e18_per_ohm_m_s": {"300 K": [0.04, 0.4, 3.9, 31], "600 K": [0.039, 0.39, 3.8, 30], "900 K": [0.037, 0.37, 3.6, 29]}, "conductivity_over_relaxation_time_by_axis_1e18_per_ohm_m_s": {"a": {"300 K": [0.036, 0.36, 3.4, 24], "600 K": [0.034, 0.34, 3.3, 23], "900 K": [0.032, 0.32, 3.1, 22]}, "c": {"300 K": [0.048, 0.48, 4.8, 44], "600 K": [0.048, 0.48, 4.7, 44], "900 K": [0.047, 0.47, 4.7, 44]}}, "fermi_level_above_the_conduction_band_bottom_eV": {"300 K": [-0.07, 0.0, 0.1, 0.46], "600 K": [-0.19, -0.07, 0.08, 0.45], "900 K": [-0.34, -0.16, 0.05, 0.43]}, "conductivity_mass_in_electron_masses": {"300 K": [0.7, 0.7, 0.73, 0.91], "600 K": [0.73, 0.73, 0.75, 0.93], "900 K": [0.76, 0.76, 0.78, 0.96]}, "seebeck_mass_in_electron_masses": {"300 K": [0.69, 0.69, 0.7, 0.74], "600 K": [0.7, 0.7, 0.71, 0.76], "900 K": [0.71, 0.71, 0.72, 0.78]}, "highest_power_factor_over_relaxation_time_1e10_W_per_m_K2_s": {"300 K": 3.5, "600 K": 9.6, "900 K": 17}, "doping_at_that_power_factor_per_cm3": {"300 K": 5e+19, "600 K": 1e+20, "900 K": 3e+20}, "seebeck_coefficient_at_that_power_factor_microvolt_per_K": {"300 K": -130, "600 K": -135, "900 K": -139}, "gap_of_these_bands_eV": 10.19}, "structure": {"cell": {"a": 5.799, "c": 4.705}, "sites": [["Sr", "1a", 0, 0, 0], ["B", "2d", "1/3", "2/3", 0.3863], ["F", "2d", "1/3", "2/3", 0.6772], ["F", "6i", 0.2019, 0.7981, 0.2799]], "relaxed_in": "r²SCAN+rVV10", "starting_structure": "a calculated one from the Alexandria database"}, "ground_state": {"method": "r²SCAN+rVV10", "program": "dft", "energy_above_hull_meV_per_atom": 42, "magnetic_order": "none"}, "notes_on_the_results": {"notes": ["The bands are r²SCAN's, corrected by a fit to HSE06's own levels at 48 k-points. Near the edges the fit misses a point that is left out of it by about 1 meV, on average.", "The bands have a gap of 10.19 eV, against a gap of 8.72 eV in r²SCAN with spin–orbit coupling.", "Within 0.3 eV of their bottom, the conduction bands have minima at Γ (one valley).", "The remaining notes are on the crystal's structure and ground state.", "The crystal's relaxation moved far from the starting structure.", "The crystal lies 42 meV per atom above another structure of this formula, one built by analogy with a form of BaB₂F₈, in space group C2/m.", "Another structure of this formula, in space group Pbca, lies 38 meV per atom below the crystal."]}, "run_times": {"this_property": ["r²SCAN single point, 2 runs (11 atoms): 5 s (80 k-points) and 12 s (384 k-points) on 4 vCPUs (AMD EPYC).", "r²SCAN single point with band energies, 2 runs (11 atoms, 80 k-points): 9 s (bands at 12 k-points) and 10 s (bands at 68 k-points) on 4 vCPUs (AMD EPYC).", "r²SCAN+SOC single point with band energies, 3 runs (11 atoms, 80 k-points): from 9 s (bands at 51 k-points) to 9 s (bands at 12 k-points) on 16 vCPUs (Intel Xeon), summing to 27 s.", "Gaussian-process model of a hybrid's correction to the bands, 3 runs: 1 to 2 s each on 4 vCPUs (AMD EPYC), summing to 5 s.", "HSE06+SOC single point with band energies, 2 runs (11 atoms, 48 k-points, light settings): 50 s (bands at 16 k-points) and 2.2 min (bands at 20 k-points) on 16 vCPUs.", "BoltzTraP2, band interpolation and Boltzmann transport (11 atoms, 11 bands, 66 irreducible k-points): 5 s on 4 vCPUs (AMD EPYC).", "BoltzTraP2, band interpolation and search for valleys (11 atoms, 11 bands, 66 irreducible k-points): 3 s on 4 vCPUs (AMD EPYC).", "Together these used 60 vCPU-minutes."]}}